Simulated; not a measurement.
{"formula": "SrRh6SbAs3", "space_group": "P-6m2", "property": "Bader charges", "method": {"name": "r²SCAN, with Bader's analysis of the density", "program": "our DFT code", "known_error": "In our tests on over 100 crystals, our DFT code's and VASP's mean charges of an element differed by 0.01 e in the median, and by about 0.3 e at most, in perchlorates, where our DFT code's match a calculation with all the electrons."}, "notes": ["Sites are numbered by element in the order of the structure's list, and are given only where an element's atoms differ by 0.05 e or more.", "A Bader charge is not an oxidation state: in a salt it's usually smaller, and in an alloy it also counts how the atoms share the space.", "Our own script averages the atoms' charges, and gives any maximum of the density on a bond between two like atoms of a non-metal or metalloid to those atoms.", "Electrons between the atoms, as in an electride, count as an atom's unless the density has a maximum there.", "The values leave out spin–orbit coupling."], "values": {"mean_charges_e": {"Sr": 1.37, "Rh": -0.27, "Sb": 0.65, "As": -0.13}, "charges_of_unlike_sites_e": {"Rh1": -0.15, "Rh2": -0.4}, "mean_basin_volumes_Å3": {"Sr": 16.2, "Rh": 16.8, "Sb": 15.3, "As": 16.6}}, "structure": {"cell": {"a": 7.359, "c": 3.883}, "sites": [["Sr", "1a", 0, 0, 0], ["Rh", "3j", 0.5397, 0.4603, 0], ["Rh", "3k", 0.1962, 0.8038, 0.5], ["Sb", "1c", "1/3", "2/3", 0], ["As", "3k", 0.809, 0.191, 0.5]], "relaxed_in": "r²SCAN", "starting_structure": "a calculated one from the Open Quantum Materials Database"}, "ground_state": {"method": "r²SCAN", "program": "our DFT code", "energy_above_hull_meV_per_atom": 32, "magnetic_order": "none"}, "run_times": {"this_property": ["Our DFT code, r²SCAN single point with Bader charges (11 atoms, 637 k-points): 43 s on 4 vCPUs (AMD EPYC)."]}}